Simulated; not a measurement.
{"fragment": "Ni(tmeda)Cl2", "formula": "NiC6H16N2Cl2", "covered_by": "Ni*, 36 in the cell, or 21.9 a nm²", "abbreviations": {"tmeda": "tetramethylethylenediamine, C6H16N2"}, "face": "NiAl(110)", "about": "Part of a network of reactions for the thermal atomic layer deposition of NiAl on itself. The slab was cut from the crystal at rev-vdW-DF2's lattice (a = 2.881 Å), and is 6.2 Å thick, with its lowest 50% of atoms held and Al and Ni outermost. In rev-vdW-DF2 it had the lowest surface energy of 8 endings of 5 low-index faces that aren't polar, each in its smallest cell, at chemical potentials midway between those of the film's equilibria with its two neighbouring solids. In rev-vdW-DF2's tests of this slab with Cl, CO and an adatom, a finer k-mesh than the energies' moved an energy of adsorption by up to 0.02 eV (1.2%), a wider cell (where the site was the same) by 0.01 eV (1.1%), and more held layers by 0.04 eV (2.9%), where the percentages are of those energies' mean size.", "method": "Plane-wave PAW DFT in our DFT code. rev-vdW-DF2 made the structures and vibrations, from starts that learned potentials proposed, and r²SCAN+rVV10, optB88-vdW and RPBE are single points on those structures. optB88-vdW is close kin to rev-vdW-DF2, so their agreement shows little. RPBE has no dispersion, so it binds large fragments too weakly, to the slab and to each other. A star marks what is adsorbed. Energies are electronic, with no zero-point energy unless they say so. PET-MAD ran with D3 dispersion. The slab is Al56Ni56, with its lowest 56 atoms held, in a cell of 1.64 nm² by 27.5 Å, with a dipole correction. Its k-mesh is 2×2 shifted for structures and 3×3 for energies, which are extrapolated from a Gaussian smearing of 0.2 eV. Each energy had a search for lower electronic states. rev-vdW-DF2's also tested for a magnet, and the other methods have spin only where it found one. In a bond or a structure the slab's atoms are marked (s) and the layer's (l), and z is from the slab's highest atom under the layer alone. Atoms count as bonded within 1.22 times the sum of their covalent radii plus 0.1 Å, and hollows of different stacking aren't told apart. Wavenumbers are with the slab held still, so by the reduced mass the stretch of a bond to one of its atoms is too low, by up to about half where that atom is much the lighter. The layer is held still too, so the stretch of a heavy atom's bond to one of its light atoms can be several times too low. The layer serves as the surface. Its atoms stay near their places in the lowest arrangement found in which all touch the slab, and none of the slab's moves by over about 1.8 Å. Each energy is taken against that layer alone. Whatever the equation names is added to the whole layer. Whether such a layer would form, or last at a process's temperature, isn't tested here.", "the_layer_alone_in_rev-vdW-DF2": {"copies_by_their_bonds": {"Ni to 2 Al and 1 Ni": 16, "Ni to 2 Al and 2 Ni": 6, "Ni to 1 Al": 6, "Ni to 1 Al and 2 Ni": 4, "Ni to 1 Ni": 4}, "contacts_of_bonding_length_between_copies": {"Ni–Ni": 108}}, "known_errors": ["Against 9 binding energies of H, O and small molecules on Ru, Rh and Ir, derived from measurements, the mean absolute error was 0.33 eV (29% of the mean size) in rev-vdW-DF2, 0.49 (43%) in r²SCAN+rVV10, 0.33 (29%) in optB88-vdW and 0.29 (25%) in RPBE. In rev-vdW-DF2, all of them were too strong. RPBE's error is mostly that of NH₃ and two alkanes, which it binds too weakly or not at all. In rev-vdW-DF2, 7 differences between them of over 0.2 eV (0.61 on average) were 25% off, and 100% had the right sign. So rev-vdW-DF2 missed our pass mark (0.2 eV and 25%, with differences under 50% off and 85% right in sign). Trends between faces are barely tested. No measured case had a halogen, a precursor or a large ligand, or was on Mo or a compound.", "In all 26 whole reactions that were checked against tabulated enthalpies (of metal halides, carbonyls and RuO₄), all four methods put the way from the gaseous precursor to the film too far uphill, by a mean 1.6 to 1.9 eV a molecule (47% to 57% of the mean size). Their spread doesn't show this error, and how it's shared among the steps is unknown.", "That check is of clean faces. Among spectators only two values were checked, water's binding among O on Ru and CO's barrier to burning among O on Rh (with 0.44 of a layer, against the measured 0.5), and the mean absolute error was 0.18 eV (20% of the mean size) in rev-vdW-DF2, 0.33 (37%) in r²SCAN+rVV10, 0.18 (21%) in optB88-vdW and 0.27 (30%) in RPBE. These are too few for a pass.", "A lower arrangement may exist. A fragment that is no step's reactant has seldom had such a start.", "Of 161 random states and tops on covered faces, a search twice as long from another seed found one lower by over 0.1 eV for 29 (18%), by 1.12 eV at most, and only a higher one for 25. It found one for 1 of the 2 that had none.", "In 14 random cases with no spin in the narrower cells, VASP's r²SCAN+rVV10 gave the saddles' heights over their two ends within 0.008 eV of this program's on average (1.0% of their mean size), and 0.04 eV at worst."], "search": "The learned potential PET-MAD relaxed 112 starts, and then 96 changes to the lowest. The starts brought the free molecule down onto the layer, so a lower form may lie behind a barrier. Another learned potential relaxed the lowest again, with more starts. DFT relaxed 4 of the proposed structures.", "reaction": "Ni(tmeda)Cl2(g) → Ni(tmeda)Cl2*", "its_energy_eV": {"covered": {"rev-vdW-DF2": -2.57, "r²SCAN+rVV10": -2.43, "optB88-vdW": -2.76, "RPBE": -0.8, "range": "1.96 eV, 92% of their mean size (0.33 eV without RPBE)", "signs": "agree"}, "clean": {"rev-vdW-DF2": -1.61, "r²SCAN+rVV10": -1.44, "optB88-vdW": -1.77, "RPBE": -0.08}}, "rise_from_the_clean_face_eV": {"rev-vdW-DF2": -0.95, "r²SCAN+rVV10": -0.99, "optB88-vdW": -1.0, "RPBE": -0.72, "range": "0.28 eV, 31% of their mean size (0.05 eV without RPBE)", "signs": "agree"}, "in_rev-vdW-DF2": {"bonded": "Ni to 1 Ni; Cl to 1 Ni (×2)", "bonded_on_the_clean_face": "Cl to 1 Al and 1 Ni; Cl to 1 Al", "bonds_to_the_slab_Å": {"Ni1–Ni(l)": [2.7], "Cl26–Ni(l)": [2.19], "Cl27–Ni(l)": [2.17]}, "own_bonds_Å": {"Ni1–N6": 2.08, "C2–N6": 1.48, "N6–C7": 1.48, "N6–C11": 1.49, "C11–C14": 1.51, "Ni1–N17": 2.05, "C14–N17": 1.49, "N17–C18": 1.48, "N17–C22": 1.48, "Ni1–Cl26": 2.27, "Ni1–Cl27": 2.24}, "bader_charge_e": -0.03, "bader_charges_e": {"Ni1": 0.67, "C2": 0.27, "N6": -0.92, "C7": 0.3, "C11": 0.3, "C14": 0.3, "N17": -0.92, "C18": 0.29, "C22": 0.27, "Cl26": -0.5, "Cl27": -0.48}, "work_function_eV": {"the_layer_alone": 5.33, "with_it": 3.77}, "moment_of_the_cell_μB": {"the_layer_alone": 5.74, "with_it": 5.01}, "wavenumbers_cm-1": "29 38 43 58 74 84 109 145 150 166 170 180 213 218 232 242 250 277 278 287 293 297 303 362 410 431 443 466 482 588 758 783 923 936 970 983 995 1028 1047 1074 1077 1103 1144 1166 1188 1216 1223 1261 1269 1334 1368 1377 1382 1405 1409 1412 1416 1421 1430 1436 1439 1443 1446 1452 1468 2891 2898 2902 2907 2913 2945 2960 2971 2973 3002 3004 3007 3019 3052 3056 3064", "structure_Å": "Ni1 0.00 0.00 5.05; C2 2.89 0.62 4.90; H3 2.99 -0.21 4.19; H4 3.87 0.82 5.38; H5 2.58 1.51 4.33; N6 1.87 0.31 5.92; C7 1.84 1.41 6.91; H8 1.65 2.36 6.39; H9 1.03 1.24 7.64; H10 2.81 1.47 7.44; C11 2.24 -0.96 6.62; H12 3.34 -1.07 6.63; H13 1.91 -0.90 7.66; C14 1.60 -2.13 5.92; H15 1.79 -3.07 6.47; H16 1.99 -2.25 4.90; N17 0.14 -1.90 5.80; C18 -0.52 -1.85 7.13; H19 -1.61 -1.78 6.97; H20 -0.30 -2.77 7.70; H21 -0.20 -0.98 7.71; C22 -0.45 -3.02 5.04; H23 -1.52 -2.85 4.88; H24 -0.30 -3.97 5.59; H25 0.04 -3.10 4.06; Cl26 -0.18 2.21 4.56; Cl27 -2.19 -0.25 4.66; Ni(l) 0.31 -0.69 2.45; Ni(l) 0.16 3.06 2.57; Ni(l) -2.21 -0.70 2.55"}, "notes": ["Each method takes the free molecule at its own lowest spin, with 0 unpaired electrons in rev-vdW-DF2, but 2 in r²SCAN+rVV10 and 2 in RPBE. On the surface they all began from rev-vdW-DF2's spin, so one that favours another may bind it too weakly, by up to several tenths of an eV."], "doubts": ["Some of these results are doubtful; see the notes after them."], "notes_on_the_results": {"doubts": ["Ni(tmeda)Cl2* has a moment in r²SCAN+rVV10 and RPBE that differs from rev-vdW-DF2's by over 2 μB, so that energy may include the slab's own magnetism.", "Ni(tmeda)Cl2* had the program's warning on its electronic state: unconfirmed state.", "In rev-vdW-DF2 1 of 4 starts of Ni(tmeda)Cl2* didn't stay as they were. The lowest of those became Ni(tmeda)* + 2 Cl*, 1.46 eV below the given state, which may be short-lived.", "The layer alone has a moment in r²SCAN+rVV10 and RPBE that differs from rev-vdW-DF2's by over 2 μB, so that energy may include the slab's own magnetism.", "The layer alone had the program's warning on its electronic state: unconfirmed state."]}, "run_times": ["a search for a fragment's layers with the learned potential PET-MAD (151 atoms): 4,336 s on 16 vCPUs (AMD EPYC).", "anneals by molecular dynamics, and relaxations with a learned potential, and not DFT (148 atoms): 65 s on one shared H100.", "relaxations with a learned potential, and not DFT, 2 runs (148 to 175 atoms): 2 to 54 s each on one shared H100.", "rev-vdW-DF2 relaxation of a slab in our DFT code, 8 runs (148 to 175 atoms): 333 to 6,581 s each on 16 vCPUs (AMD EPYC, Intel Xeon).", "rev-vdW-DF2 single point on a slab in our DFT code, with a search for lower electronic states, 4 runs (148 to 175 atoms): 835 to 2,811 s each on 32 vCPUs (AMD EPYC, Intel Xeon).", "a search for a fragment's poses with the learned potential PET-MAD (175 atoms): 2,976 s on 16 vCPUs (Intel Xeon).", "r²SCAN+rVV10 single point on a slab in our DFT code, with a search for lower electronic states, 2 runs (148 to 175 atoms): 734 to 904 s each on 32 vCPUs (AMD EPYC).", "optB88-vdW single point on a slab in our DFT code, with a search for lower electronic states, 2 runs (148 to 175 atoms): 424 to 535 s each on 32 vCPUs (AMD EPYC).", "RPBE single point on a slab in our DFT code, with a search for lower electronic states, 2 runs (148 to 175 atoms): 312 to 1,204 s each on 32 vCPUs (AMD EPYC, Intel Xeon).", "rev-vdW-DF2 single point on a slab in our DFT code, with a search for lower electronic states (148 atoms): 471 s on 16 vCPUs (AMD EPYC).", "rev-vdW-DF2 force constants of an adsorbate by finite differences in our DFT code, 5 runs (175 atoms): 2,837 to 4,389 s each on 16 vCPUs (AMD EPYC, Intel Xeon)."]}